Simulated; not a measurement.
{"formula": "Sr11P10", "space_group": "Immm", "property": "relaxed structure and formation energy", "method": {"name": "r²SCAN+rVV10", "program": "dft"}, "notes": ["A learned potential took the relaxation's first steps, and DFT finished it. No distortion of lower symmetry was looked for, except any that an order of spins or orbitals brings, so the crystal may be unstable against one.", "The hull is built from a list of measured and predicted phases of these elements, in the same method. Most of those were relaxed by a learned potential and then loosely by DFT, which in a few left the potential's cell as it was.", "A label such as Sr1 counts that element's sites, in the structure's order.", "The formation energy is relative to fcc Sr (ferromagnetic in r²SCAN+rVV10, unlike the real metal; the moments lower that metal by about 8 meV per Sr atom) and black P (measured enthalpies usually start from red P or else from white P, which lies higher)."], "caution": "Some of these results are doubtful; see the notes after them.", "values": {"formation_energy_eV_per_atom": -1.249, "energy_above_hull_meV_per_atom": 29, "cohesive_energy_eV_per_atom": 3.96, "band_gap_eV": 0.45, "gap_is_direct": false, "least_direct_gap_eV": 0.87, "density_g_per_cm3": 3.82, "volume_Å3_per_atom": 26.35, "magnetic_order": "none", "dimensions_of_bonding": 3, "is_polar": false, "nearest_neighbours_Å": {"P–P": 2.16, "Sr–P": 2.86}, "neighbours": {"Sr1": "8 P (4 at 3.14 and 4 at 3.53 Å) [1 more P at 4.14 Å]", "Sr2": "7 P at 3.03 to 3.41 Å", "Sr3": "7 P at 3.01 to 3.26 Å", "Sr4": "7 P (6 at 2.94 to 3.31 and 1 at 3.78 Å) and 3 Sr (1 at 3.63 and 2 at 3.76 Å)", "Sr5": "7 P at 3.14 to 3.39 Å", "Sr6": "7 P at 2.86 to 3.80 Å [distorted SrP₇ pentagonal bipyramid]", "P1": "1 P at 2.27 Å and 8 Sr (4 at 3.06, 2 at 3.08 and 2 at 3.78 Å)", "P2": "8 Sr (2 at 2.86, 4 at 3.14 and 2 at 3.41 Å)", "P3": "8 Sr (2 at 3.10, 2 at 3.17 and 4 at 3.39 Å)", "P4": "8 Sr at 2.94 to 3.26 Å", "P5": "1 P at 2.16 Å and 7 Sr at 3.13 to 3.43 Å", "P6": "1 P at 2.29 Å and 8 Sr at 3.01 to 3.80 Å"}, "shortest_distances_of_other_pairs_Å": {"Sr–Sr": 3.47}, "lowest_mixture_of_other_formulas": [{"formula": "SrP", "space_group": "P-62m", "share_of_atoms": 0.571, "formation_energy_eV_per_atom": -1.258, "structure_is_from": "the Materials Project"}, {"formula": "Sr5P4", "space_group": "Cmce", "share_of_atoms": 0.429, "formation_energy_eV_per_atom": -1.302, "structure_is_by_analogy": true}], "energy_above_that_mixture_meV_per_atom": 29}, "structure": {"cell": {"a": 11.022, "b": 11.552, "c": 17.386}, "sites": [["Sr", "4i", 0, 0, 0.3534], ["Sr", "8l", 0, 0.2529, 0.1858], ["Sr", "8l", 0, 0.3197, 0.3885], ["Sr", "8m", 0.2501, 0, 0.1967], ["Sr", "8m", 0.3257, 0, 0.4001], ["Sr", "8n", 0.1772, 0.1655, 0], ["P", "4e", 0.3968, 0, 0], ["P", "4g", 0, 0.3468, 0], ["P", "4i", 0, 0, 0.1152], ["P", "4j", 0.5, 0, 0.2557], ["P", "8n", 0.4019, 0.3714, 0], ["P", "16o", 0.2156, 0.2155, 0.3077]], "relaxed_in": "r²SCAN+rVV10", "before_relaxation": {"source": "a guess, made by putting other elements into a known structure and scaling its cell", "space_group": "Immm", "cell": {"a": 11.521, "b": 11.983, "c": 17.73}, "sites": [["Sr", "4i", 0, 0, 0.3498], ["Sr", "8l", 0, 0.2524, 0.1867], ["Sr", "8l", 0, 0.3232, 0.3904], ["Sr", "8m", 0.2499, 0, 0.1947], ["Sr", "8m", 0.3273, 0, 0.4001], ["Sr", "8n", 0.1754, 0.1656, 0], ["P", "4e", 0.3855, 0, 0], ["P", "4g", 0, 0.3482, 0], ["P", "4i", 0, 0, 0.1153], ["P", "4j", 0.5, 0, 0.2542], ["P", "8n", 0.3903, 0.3709, 0], ["P", "16o", 0.2137, 0.2113, 0.3156]]}}, "notes_on_the_results": {"notes": ["With a gap as narrow as this crystal's, r²SCAN+rVV10 can put the wrong valley lowest, as it does in Ge.", "Its formula gives only the ratio of its atoms. Judged by their distances, some form P2 groups.", "Through its 7 to 8 P, each Sr shares faces with 5 to 10 Sr, edges with 3 to 12 Sr, and corners with 8 to 16 Sr.", "Another structure of this formula, one built by analogy with a form of Sr₁₁Sb₁₀, in space group I4/mmm, lies 39 meV per atom above the crystal.", "No moments survive from a start with parallel spins.", "The band gap is indirect, from the zone-boundary point k = (0, 0, 1) to the zone-boundary point k = (0.5, 0.5, 0). The least direct gap lies at a point near k = (0, 0.71, 0). Here k is in the reciprocal axes of the conventional cell.", "In r²SCAN+rVV10, a gap as narrow as this crystal's is often half the real one, or less."], "on_the_method": {"known_error": "On compounds with a large volume per atom in our tests, it missed measured formation enthalpies by 0.06 eV per atom and volumes by 1.7% on average. Its competing phases and elements may have used any of our builds. Put on one zero, their energies agreed within 0.13 meV per atom in nine of ten, but about one magnetic run in fifty ended in another state."}}, "run_times": {"relaxation_and_ground_state": ["The learned potential PET-MAD, first guess at the structure, which DFT may not use (42 atoms): 14 s on 4 vCPUs (Intel Xeon).", "r²SCAN+rVV10 single point, 2 runs (42 atoms): 10 s (2×2×2 k-mesh, spin-polarised) and 12 s (48 k-points) on 16 vCPUs (AMD EPYC).", "r²SCAN+rVV10 relaxation (42 atoms, 16 k-points, 7 steps): 12 s on 16 vCPUs (AMD EPYC).", "r²SCAN+rVV10 single point with band energies, 3 runs (42 atoms, 3×3×3 k-mesh): from 32 s (bands at 56 k-points) to 89 s (bands at 31 k-points) on 16 vCPUs, summing to 3.3 min.", "Together these used 63 vCPU-minutes."]}}